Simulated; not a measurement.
{"formula": "SrCN2", "space_group": "R-3m", "property": "point defect", "of": {"defect": "Si on N's site"}, "method": {"name": "r²SCAN supercell at one k-point, searched from several starting structures in PBEsol, relaxed in VASP, given its energies by single points in our DFT code, corrected for its size, and set against HSE06's band edges", "program": "VASP 6.6.1 for the supercells' structures, with our DFT code for their energies, our DFT code for the band edges and the permittivity, and pydefect 0.10.1 for the correction", "known_error": "Twenty-four acceptors' levels were 0.26 eV from measured ones on average, and mostly too deep; formation energies were 0.5 eV off for Schottky and Frenkel pairs, nearly all in halides, and a like calculation of neutral oxygen vacancies was 0.8 eV off. All those tests but the oxygen vacancies' had VASP's energies for the supercells, and not our DFT code's. The cells weren't relaxed again in our DFT code, which would usually change the energies only slightly. A capture's relaxation and emission peak are more sensitive to that."}, "notes": ["Charges from +3 to −1 were calculated, in a supercell of 48 atoms whose images lie 9.7 Å apart. There, at one mean-value k-point, away from Γ, VASP relaxed 14 defect structures with PBEsol, and then, with r²SCAN, the best at each charge that the defect held. A relaxation stops, often at its first step in the second functional, once it is predicted to gain under 4 meV more in the first or 8 meV in the second, and that gain is counted. One that runs out of steps may have up to 50 meV left. The size correction (after Kumagai and Oba) uses a static permittivity of 6.2 to 9.5 by axis.", "The remaining notes are on the crystal's structure and ground state.", "The gap in r²SCAN is typically 20 to 30% too narrow, by our tests."], "caution": "Some of these results are doubtful; see the notes after them.", "values": {"host_band_gap_eV": 4.38, "stable_charges": null, "transition_levels": [{"charges": "+3/+1", "above_valence_band_eV": 1.53, "below_conduction_band_eV": 2.85}, {"charges": "+1/0", "above_valence_band_eV": null, "below_conduction_band_eV": null}, {"charges": "0/-1", "above_valence_band_eV": null, "below_conduction_band_eV": null}], "formation_energy_with_fermi_level_at_valence_band_top_eV": {"+3": null, "+2": null, "+1": null, "0": 4.71, "-1": 7.25}, "formation_energy_with_fermi_level_in_mid_gap_eV": 4.71, "growth_for_these_energies": {"favours_the_defect": "most", "chemical_potentials_from_elements_at_0_K_eV": {"Si": -1.67, "N": -1.76}, "in_equilibrium_with": ["solid Sr₂C₃ from our own calculations", "solid SrC₆ from the Materials Project", "solid SrSiN₂ from the Materials Project"]}, "unpaired_electrons": {"+3": null, "+1": null, "0": 1, "-1": 0}, "capture_of_a_carrier": {"charge_before": -1, "captures": "hole", "zero_phonon_line_eV": 2.53, "relaxation_energy_eV": 0.8, "mean_phonon_energy_meV": 63, "huang_rhys_factor": null, "classical_barrier_to_nonradiative_capture_eV": 0.95, "emission_peak_if_radiative_eV": 1.74, "emission_width_at_300_K_eV": 0.58}}, "structure": {"cell": {"a": 3.973, "c": 15.095}, "sites": [["Sr", "3a", 0, 0, 0], ["C", "3b", 0, 0, 0.5], ["N", "6c", 0, 0, 0.4185]], "relaxed_in": "r²SCAN", "starting_structure": "a measured one from the Crystallography Open Database"}, "ground_state": {"method": "r²SCAN", "program": "our DFT code", "energy_above_hull_meV_per_atom": 0, "magnetic_order": "none"}, "notes_on_the_results": {"notes": ["Aligned by the mean electrostatic potential, HSE06's valence-band top lies 0.50 eV below r²SCAN's, and its conduction-band bottom 0.33 eV above r²SCAN's, whose gap is 3.55 eV with the supercell's settings. Unless it is said below, a deep level stays put while those edges move, so its depth changes by that edge's shift.", "The formation energies and levels are from single points in our DFT code with r²SCAN, at the same k-point, on the structures that VASP relaxed: the perfect cell's and the defect's at charges of +3, +2, +1, 0 and −1. The elements' energies are our DFT code's too, as the chemical potentials are. The structures, the spins, the orbitals that decide which states count and the relaxation that follows a capture are VASP's. So are r²SCAN's own gap and band edges above, and the energy by which the perfect crystal traps a carrier, which therefore compares only roughly with the energies here.", "The level (+3/+1) takes more than one electron at once, but a charge between may be stable, so a negative U isn't shown.", "At a charge of −1, it has 1 C at 1.71 Å, where N had 1 C at 1.23 Å, and lies 0.5 Å off the site, and one N atom has moved 1.0 Å away from the defect's site. At a charge of 0, with one unpaired electron and 81% of the atoms' spin on one Si and one N, it has 1 C at 1.72 Å, where N had 1 C at 1.23 Å, and lies 0.3 Å off the site, and one C atom has moved 0.8 Å away from the defect's site. At a charge of +1, it has 1 C at 1.79 Å and 1 N at 1.90 Å, where N had 1 C at 1.23 Å, and lies 1.5 Å off the site, and one N atom has moved 0.9 Å towards the defect's site. At a charge of +3, it has 2 N at 1.80 Å and 1 C at 1.89 Å, where N had 1 C at 1.23 Å, and lies 1.6 Å off the site, and 2 N atoms have moved 0.9 to 1.0 Å towards the defect's site.", "At a charge of −1 the defect can capture a hole from the valence-band top, which frees 2.53 eV. The atoms then move, by 4.7 amu^½ Å in mass-weighted distance, and give 0.80 eV to phonons, so the emission peaks at 1.74 eV. Of that relaxation, 0.40 eV is the correction for the cell's size, mostly for the ions' polarisation beyond it. The motion and its forces are only those within the cell. By the forces that set off that motion, the phonons' mean energy is 63 meV, and so the Huang–Rhys factor is 13. That makes the band 0.53 eV wide at half its height in the cold, and 0.58 eV at 300 K. The two states' parabolas cross 0.95 eV up, which is the classical barrier to capture without light. Any error in HSE06's gap passes into these energies. Stiff modes rule the phonons' mean energy, and far softer ones the atoms' motion, so that Huang–Rhys factor can't be trusted. The hole is taken from its band's edge, though by this method it first traps itself in this crystal, by 0.33 eV, which would lower the zero-phonon line by as much. In our tests in GaN, this method's emission peaks were 0.15 to 0.9 eV too low.", "N₂ is taken as no richer than at 1000 K and 1 bar, and all else is at 0 K. With the Fermi level near enough to the valence-band top its energy is below zero, so it would form until it had pushed the Fermi level back.", "The size correction reaches 2.8 eV, so the energy at a charge of +3 is less sure. No charge more positive than +3 was calculated, though it may reach one, so a level may be missing, and the formation energy too high. Only the nearest neighbours are listed, so longer bonds may be left out. HSE06 often makes so wide a gap too narrow, by a few tenths of an eV or, in the widest, by over 2 eV, so levels may lie further from one edge or both than is given, and one just inside the true gap may be missed. The edges' error also passes into the formation energies of charged states, and of those with a shallow or localised carrier.", "Another form of this crystal is 1 meV per atom lower, so this one may be unstable to a distortion that this supercell can't hold.", "With two or more holes, this defect may have a lower structure than the search found, since the atoms around it can then bond or move in more ways than were tried. So the values that this is likeliest to change aren't given, and the others are for the structures that were found."]}, "run_times": {"this_property": ["Our DFT code, r²SCAN single point, 7 runs: from 4 s (4 atoms, 196 k-points) to 93 s (48 atoms, 1 k-point, spin-polarised) on 4 vCPUs, summing to 5.0 min.", "Our DFT code, HSE06 single point with band energies (4 atoms, 108 k-points, bands at 2 k-points): 7 s on 16 vCPUs (AMD EPYC).", "Our DFT code, r²SCAN single point with band energies (4 atoms, 320 k-points, bands at 4 k-points): 6 s on 4 vCPUs (AMD EPYC).", "Our DFT code, r²SCAN DFPT Γ-point phonons, permittivity and Born charges with their ground state (4 atoms, 196 k-points, further k-points of its own for the field's response): 16 s on 4 vCPUs (AMD EPYC).", "pydefect, finite-size charge corrections, 16 runs: 2 to 4 s each on 4 vCPUs, summing to 39 s.", "Its runs, timed or not, include those on the perfect crystal, and any on an element, but not those behind its hull of competing phases."]}}